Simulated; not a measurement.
{"formula": "MgO", "space_group": "P6_3mc", "property": "elastic stiffness", "method": {"name": "r²SCAN, from the stresses under strains of about 1% with the atoms relaxed, at 0 K", "program": "dft", "known_error": "In our tests of r²SCAN on semiconductors and insulators without moments, the bulk modulus was typically 6% from the measured one (167 crystals), and the shear modulus 4%, mostly too high (57)."}, "notes": ["The constants are the independent ones, in Voigt's notation, with x along a and y in the plane of a and b.", "The first three moduli are a polycrystal's, as Hill's means of Reuss's and Voigt's bounds, and they give the sound speeds and the Debye temperature. The hydrostatic bulk modulus is a single crystal's, in the limit of zero pressure. The minimum conductivity is Cahill's estimate of what vibrations alone would carry in the same solid fully disordered, at high temperature, and isn't the crystal's.", "An elastically stable crystal can still have unstable vibrations.", "The remaining notes are on the crystal's structure and ground state.", "The gap in r²SCAN is typically 20 to 30% too narrow, by our tests."], "values": {"bulk_modulus_GPa": 121, "shear_modulus_GPa": 47.8, "young_modulus_GPa": 127, "poisson_ratio": 0.33, "elastically_stable": true, "elastic_constants_GPa": {"C11": 204, "C12": 104, "C13": 99.1, "C33": 122, "C44": 65.1}, "density_g_per_cm3": 2.84, "hydrostatic_bulk_modulus_GPa": 115, "bulk_modulus_bounds_GPa": [115, 126], "shear_modulus_bounds_GPa": [44.3, 51.2], "universal_anisotropy_index": 0.87, "bulk_over_shear_modulus": 2.53, "young_moduli_along_x_y_z_GPa": [119, 119, 58.5], "linear_compressibilities_along_x_y_z_per_TPa": [1.29, 1.29, 6.09], "longitudinal_sound_speed_km_per_s": 8.06, "transverse_sound_speed_km_per_s": 4.1, "mean_sound_speed_km_per_s": 4.6, "debye_temperature_K": 601, "minimum_lattice_thermal_conductivity_W_per_m_K": 1.7}, "measured": ["Measured on MgO (Fm-3m): Debye temperature 950 K (calorimetric, from low-temperature heat capacity).", "Measured on MgO (Fm-3m): Debye temperature 946 K (limit as T approaches 0 K).", "Measured on MgO (Fm-3m): Debye temperature 950 K (from elastic constants, approximate value).", "Measured on MgO (Fm-3m): Poisson's ratio 0.18 (295 K, Voigt-Reuss-Hill average of measured elastic constants).", "Measured on MgO (cubic, Fm-3m): Poisson's ratio 0.18.", "Measured on MgO (Fm-3m): Poisson's ratio 0.18 (298 K).", "Measured on MgO (phase not stated): Young's modulus 310 GPa (single crystal, 298 K, whisker, along whisker axis).", "Measured on MgO (Fm-3m): Young's modulus 310 GPa (at room temperature, on a single crystal).", "Measured on MgO (rock-salt, Fm-3m): Young's modulus 300 GPa.", "Measured on MgO (phase not stated): bulk modulus 165.6 GPa (100 K, isothermal).", "Measured on MgO (periclase, Fm-3m): bulk modulus 160 GPa (isothermal).", "Measured on MgO (cubic, Fm-3m): bulk modulus 160 GPa.", "Measured on MgO (periclase, Fm-3m): density 3.6 g/cm³ (specific gravity).", "Measured on MgO (Fm-3m): density 3.58 g/cm³ (Irtran 5).", "Measured on MgO (magnesia, Fm-3m): density 3.58 g/cm³.", "Measured on MgO (rock salt, Fm-3m): longitudinal speed of sound 9.709 km/s (293 K, Hill average of single-crystal constants, resonance).", "Measured on MgO (Fm-3m): longitudinal speed of sound 9.692 km/s.", "Measured on MgO (rock salt, Fm-3m): longitudinal speed of sound 9.707 km/s (300 K, Hill average of single-crystal elastic constants, ultrasonic pulse).", "Measured on MgO (rock salt, Fm-3m): shear modulus 130 GPa (293 K).", "Measured on MgO (Fm-3m): shear modulus 131 GPa.", "Measured on MgO (periclase, Fm-3m): shear modulus 130.8 GPa (single crystal, 298 K, Hill average from single-crystal moduli).", "Measured on MgO (periclase, Fm-3m): transverse speed of sound 6.01 km/s (298 K, isotropic average from elastic moduli).", "Measured on MgO (rock salt, Fm-3m): transverse speed of sound 6.014 km/s (300 K, Hill average of single-crystal constants, ultrasonic pulse)."], "structure": {"cell": {"a": 3.289, "c": 5.031}, "sites": [["Mg", "2b", "1/3", "2/3", 0], ["O", "2b", "1/3", "2/3", 0.3951]], "relaxed_in": "r²SCAN", "starting_structure": "a calculated one from the Open Quantum Materials Database"}, "ground_state": {"method": "r²SCAN", "program": "dft", "energy_above_hull_meV_per_atom": 114, "magnetic_order": "none"}, "notes_on_the_results": {"notes": ["The remaining notes are on the crystal's structure and ground state.", "The crystal lies 114 meV per atom above another structure of this formula, a measured one (COD 9006768) in space group Fm-3m."]}, "run_times": {"this_property": ["r²SCAN relaxation in a fixed cell for the elastic constants, 4 runs (4 atoms, 486 k-points): from 10 s (3 steps) to 22 s (4 steps) on 4 vCPUs (Intel Xeon), summing to 62 s."]}}